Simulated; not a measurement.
{"formula": "Sm3FeAlS7", "space_group": "P6_3", "property": "surface energy and band edges", "of": {"face": "(0 0 0 1)", "terminations": ["S (out of 4 S), with 3 Sm at 1.33 Å beneath it as cut", "Al, with Fe at 0.64 Å, 3 S (out of 4 S) at 0.92 Å and 3 S at 2.12 Å beneath it as cut"]}, "method": {"name": "r²SCAN on a slab", "program": "our DFT code"}, "notes": ["The cut isn't flat, but goes round some atoms.", "The slab's two sides differ, so its energy and stress are their means, and any pair of numbers is in the order of the terminations.", "The slab is bare and stoichiometric. A learned potential (PET-OMat) chose its cut.", "The remaining notes are on the crystal's structure and ground state.", "Sm is calculated as trivalent, with its 4f electrons held in the core, so their moment and levels are left out. Its PAW file is pslibrary's, regenerated with an added f projector that was set by agreement with VASP.", "Sm's empty 4f level may really lie below the conduction band, and narrow the gap.", "r²SCAN can choose the wrong magnetic order, or give one to a crystal that really has none."], "caution": "Some of these results are doubtful; see the notes after them.", "structure": {"cell": {"a": 9.79, "c": 6.169}, "sites": [["Sm", "6c", 0.1528, 0.377, 0], ["Fe", "2a", 0, 0, 0.3202], ["Al", "2b", "1/3", "2/3", 0.4231], ["S", "2b", "1/3", "2/3", 0.784], ["S", "6c", 0.0935, 0.5714, 0.2738], ["S", "6c", 0.0985, 0.2347, 0.5797]], "relaxed_in": "r²SCAN", "starting_structure": "a calculated one from the Materials Project", "slab": {"atoms": 72, "thickness_A": 18.5, "surface_cell": {"a": 9.74, "b": 9.8, "gamma": 60.4}}}, "values": {"mean_surface_energy_J_per_m2": null, "ionisation_energy_eV": null, "electron_affinity_eV": null}, "ground_state": {"method": "r²SCAN", "program": "our DFT code", "energy_above_hull_meV_per_atom": 3, "magnetic_order_without_4f_moments": "antiferromagnetic"}, "notes_on_the_results": {"notes": ["As cut, the slab seems to have an electric field inside, from a polar cut or from charge that passes between its sides, and it wasn't relaxed. Another termination of this face needn't have one. Such a field tilts a slab's levels, and makes its energy depend on its thickness. So its figures are unreliable, and none is given as a value.", "The cut breaks 7.2 Sm–S (2.86 to 3.06 Å), 3.6 Fe–S (2.56 to 2.57 Å) and 2.4 Al–S (2.23 Å) bonds per nm², besides 2.4 Sm–Fe (3.36 to 3.37 Å) contacts, for the two new faces together.", "The remaining notes are on the crystal's structure and ground state.", "A distortion to a lower symmetry strains the crystal by up to 0.5% and shifts atoms by up to 0.04 Å, which is averaged out in the structure that is given.", "Without a U, the gap in r²SCAN of a compound with moments on an open d shell can be several times too narrow."], "on_the_method": {"known_error": "None applies, since it gives no value."}}, "run_times": {"this_property": ["The learned potential PET-OMat, first guess at the structure, which DFT may not use (24 atoms): 11 s on 4 vCPUs (AMD EPYC).", "The learned potential PET-OMat, screening and relaxations of candidate slabs, 4 runs: from 99 s (at most 96 atoms, 1 face) to 9.2 min (at most 96 atoms, 13 faces) on 16 vCPUs (AMD EPYC), summing to 18 min.", "Our DFT code, r²SCAN relaxation in a fixed cell, 7 runs (spin-polarised, cell with vacuum): from 1.9 min (48 atoms, 12 k-points, 5 steps) to 12 min (72 atoms, 9 k-points, 14 steps) on 16 vCPUs (AMD EPYC), summing to 37 min.", "Our DFT code, r²SCAN relaxation in a fixed cell (120 atoms, 16 k-points, spin-polarised, cell with vacuum, 8 steps): 13 min on 32 vCPUs (AMD EPYC).", "Our DFT code, r²SCAN single point, 19 runs (spin-polarised): from 36 s (24 atoms, 54 k-points) to 19 min (72 atoms, 36 k-points, cell with vacuum) on 16 vCPUs (AMD EPYC), summing to 2.0 h.", "Our DFT code, r²SCAN single point, 3 runs (120 atoms, 30 k-points, spin-polarised, cell with vacuum): 16 to 20 min each on 32 vCPUs (AMD EPYC), summing to 53 min.", "Our DFT code, r²SCAN single point with band energies, 3 runs (spin-polarised): from 24 s (24 atoms, 20 k-points, bands at 1 k-point) to 4.9 min (72 atoms, 15 k-points, bands at 17 k-points, cell with vacuum) on 16 vCPUs (AMD EPYC), summing to 6.0 min.", "Our DFT code, r²SCAN single point with band energies (120 atoms, 30 k-points, bands at 14 k-points, spin-polarised, cell with vacuum): 17 min on 32 vCPUs (AMD EPYC).", "Our DFT code, HSE06 single point with band energies (24 atoms, 20 k-points, bands at 2 k-points, spin-polarised): 32 min on 16 vCPUs (AMD EPYC).", "Our DFT code, HSE06 single point, with its SCF unconverged, 2 runs (48 atoms, 6 k-points, spin-polarised, cell with vacuum): 11 to 25 min each on 16 vCPUs (AMD EPYC).", "Our DFT code, HSE06 single point, unfinished, 2 runs (spin-polarised, cell with vacuum): 5.0 h (48 atoms, 9 k-points) and 5.0 h (72 atoms, 6 k-points) on 32 vCPUs (AMD EPYC).", "Together these used 432 vCPU-hours.", "These runs were for 5 cuts of its faces together."]}}